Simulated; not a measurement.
{"formula": "TlMnFeCl6", "space_group": "P312", "property": "magnetic ground state among collinear orders", "method": {"name": "r²SCAN+U+rVV10 (U = 1.7 eV on Mn and 2.5 eV on Fe)", "program": "dft", "known_error": "On oxides and halides with a U in our tests, it told rightly whether a magnet has a net moment or is an antiferromagnet in 158 of 184, missed measured ordered moments by 0.3 μB on average, and gave an order to 10 of 11 that really have none. Its competing phases and elements may have used any of our builds. Put on one zero, their energies agreed within 0.13 meV per atom in nine of ten, but about one magnetic run in fifty ended in another state."}, "notes": ["The moments are spins alone, and a site's is that within a sphere whose radius is about 0.4 of its atom's shortest bond.", "The values with spin–orbit coupling rest on a further run, with no atom moved and the spins started along c. All the others leave it out.", "In our tests on five chlorides and bromides, the gap in r²SCAN with a U was up to 1.5 eV too narrow."], "caution": "Some of these results are doubtful; see the notes after them.", "structure": {"cell": {"a": 6.426, "c": 6.827}, "sites": [["Tl", "1a", 0, 0, 0], ["Mn", "1d", "1/3", "2/3", 0.5], ["Fe", "1f", "2/3", "1/3", 0.5], ["Cl", "6l", 0.3804, 0.0149, 0.2954]], "relaxed_in": "r²SCAN+U+rVV10 (U = 1.7 eV on Mn and 2.5 eV on Fe)", "starting_structure": "a calculated one from the Alexandria database"}, "values": {"magnetic_order": "antiferromagnetic", "kind_of_order_is_decided_in_this_method": true, "net_moment_μB_per_formula_unit": 0.0, "site_moments_μB": {"Mn": [4.47, -4.47], "Fe": [4.06, -4.06], "Cl": [0.07, -0.07]}, "with_spin_orbit": {"sizes_of_spin_moments_μB": {"Mn": 4.47, "Fe": 4.06}}, "without_it_on_the_same_k_points": {"sizes_of_spin_moments_μB": {"Mn": 4.47, "Fe": 4.06}}, "list_of_orders": [{"order": "the ground state's order (spins opposed in all of the Fe–Mn pairs at 3.70 Å and all of the Mn–Mn pairs at 6.87 Å)", "energy_meV_per_magnetic_atom": -10.0}, {"order": "Fe opposed to Mn (spins opposed in all of the Fe–Mn pairs at 3.70 Å and none of the Mn–Mn pairs at 6.87 Å)", "energy_meV_per_magnetic_atom": -9.3}, {"order": "spins opposed in 2/3 of the Fe–Mn pairs at 3.70 Å and all of the Mn–Mn pairs at 6.87 Å", "energy_meV_per_magnetic_atom": -8.4}, {"order": "parallel spins", "energy_meV_per_magnetic_atom": 0}]}, "ground_state": {"method": "r²SCAN+U+rVV10", "program": "dft", "energy_above_hull_meV_per_atom": 24}, "notes_on_the_results": {"notes": ["By their coarse meshes of k-points, the list's energies can be several meV off.", "The crystal's relaxation began in space group C2 with 9 atoms in the primitive cell, and ended within 0.03 Å of the higher symmetry of space group P312.", "Spins are opposed in all of the Fe–Mn pairs at 3.71 Å.", "This is the lowest state found from eight collinear starts. The list's distances and energies, per Mn or Fe atom, are from rougher runs with fewer k-points, on the structure relaxed from parallel spins. With the two compared states relaxed and with the full k-points, this state lies 10.6 meV per Mn or Fe atom below parallel spins. The list leaves out further states, from −7.3 up."]}}